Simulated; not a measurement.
{"formula": "CuZn(SO4)2", "space_group": "C2/m", "property": "lattice thermal conductivity", "of": {"temperature_K": 300}, "method": {"name": "harmonic phonons by finite displacements in r²SCAN", "program": "Our DFT code for the forces and phonopy 4.13 for the interpolation, with our own scripts for the force constants and sums", "known_error": "In our tests of r²SCAN, 11 of 136 crystals with a measured structure had an imaginary mode, and in 7 crystals whose lowest mode was at 20i to 73i cm⁻¹, VASP's lay within 9 cm⁻¹ of it."}, "notes": ["Its magnetic state has less symmetry than its space group, as has any distortion that comes with it, which can split modes, and where it makes two kinds of one named point, the softer is listed.", "Wavevectors q are in the reciprocal axes of the conventional cell.", "The remaining notes are on the crystal's structure and ground state.", "r²SCAN can choose the wrong magnetic order, or give one to a crystal that really has none."], "caution": "Some of these results are doubtful; see the notes after them.", "structure": {"cell": {"a": 7.797, "b": 5.252, "c": 6.52, "beta": 92.27}, "sites": [["Cu", "2a", 0, 0, 0], ["Zn", "2c", 0, 0, 0.5], ["S", "4i", 0.3474, 0, 0.2535], ["O", "4i", 0.2404, 0, 0.062], ["O", "4i", 0.248, 0, 0.4385], ["O", "8j", 0.0409, 0.2689, 0.7461]], "relaxed_in": "r²SCAN", "starting_structure": "a calculated one, made by putting other elements into a structure from the Materials Project or the Crystallography Open Database and relaxing it with the learned potential PET-OMat"}, "values": {"conductivity_W_per_m_K": null}, "ground_state": {"method": "r²SCAN", "program": "our DFT code", "energy_above_hull_meV_per_atom": 17, "magnetic_order": "antiferromagnetic"}, "notes_on_the_results": {"notes": ["No conductivity was calculated, since the Boltzmann equation needs every phonon to be real.", "There are imaginary modes at 1 of the 8 wavevectors that were calculated. The lowest calculated mode is 47i cm⁻¹ at q = (0, 0, 1/2). It has 58% of its kinetic energy on O, 25% on Zn and 16% on S, and moves the atoms mostly along b. O moves furthest. So the crystal would distort at 0 K, unless zero-point motion prevents it. Heat can make such a structure stable, which harmonic phonons can't show.", "The remaining notes are on the crystal's structure and ground state.", "The crystal lies 17 meV per atom above another structure of this formula, one built by analogy with a form of CuMgS₂O₈, in space group P2_1/c.", "Without a U, the gap in r²SCAN of a compound with moments on an open d shell can be several times too narrow."]}, "run_times": {"this_property": ["Our DFT code, r²SCAN single point, 178 runs (spin-polarised): from 38 s (24 atoms, 240 k-points) to 6.0 min (48 atoms, 120 k-points) on 16 vCPUs, summing to 7.6 h.", "Our DFT code, PBEsol+U single point, 3 runs (24 atoms, spin-polarised): from 8 s (40 k-points) to 45 s (160 k-points) on 16 vCPUs (Intel Xeon), summing to 64 s.", "Our DFT code, PBEsol+U single point, 2 runs (24 atoms, 24 k-points, spin-polarised, light settings): 19 to 21 s each on 4 vCPUs (Intel Xeon).", "Our DFT code, PBEsol+U search for the lowest filling of the orbitals, 2 runs (24 atoms, 12 k-points, spin-polarised, light settings): 12 to 15 s each on 4 vCPUs (Intel Xeon).", "Our DFT code, PBEsol+U relaxation (24 atoms, 40 k-points, spin-polarised, 11 steps): 25 s on 16 vCPUs (Intel Xeon).", "Our DFT code, PBEsol+U single point with band energies, 3 runs (24 atoms, 160 k-points, spin-polarised): from 22 s (bands at 15 k-points) to 56 s (bands at 155 k-points) on 16 vCPUs (Intel Xeon), summing to 1.8 min.", "Our DFT code, PBEsol+U DFPT permittivity and Born charges with their ground state (24 atoms, 60 k-points, further k-points of its own for the field's response, spin-polarised): 77 s on 16 vCPUs (Intel Xeon).", "phonopy, phonon spectrum and thermal properties from given force constants (12 atoms): 6 s on 4 vCPUs (AMD EPYC).", "phonopy, phonon density of states from given force constants (12 atoms): 3 s on 4 vCPUs (AMD EPYC).", "Together these used 123 vCPU-hours."]}}